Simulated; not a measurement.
{"formula": "ZnInRhO4", "space_group": "Imma", "property": "effective masses", "method": {"name": "r²SCAN without spin–orbit coupling or phonons, as the bare bands' conductivity masses, averaged over each edge's carriers at 300 K", "program": "The DFT code and BoltzTraP2 26.3.1", "known_error": "We have no test on the edges of a gap that may lie between d levels, whose masses depend strongly on the functional."}, "notes": ["A carrier's mass is the harmonic mean over directions.", "The distance to the next band is the least at one k-point, among the states within 0.1 eV of the edge.", "Coordinates of k are in the reciprocal axes of the conventional cell.", "The remaining notes are on the crystal's structure and ground state.", "The gap of an oxide of Zn, Cd, In or tetravalent Sn in r²SCAN is often half the real one."], "caution": "Some of these results are doubtful; see the notes after them.", "values": {"electron_mass_mₑ": 0.53, "electron_masses_by_direction_mₑ": {"along b": 0.49, "along c": 0.51, "along a": 0.62}, "electron_density_of_states_mass_mₑ": 0.53, "effective_density_of_conduction_states_at_300_K_per_cm3": 9.6e+18, "conduction_bottom_at": "zone-boundary point k = (0, 0, 1)", "distance_to_the_next_conduction_band_eV": 0.92, "hole_mass_mₑ": 2.3, "hole_masses_by_direction_mₑ": {"along c": 1.9, "along b": 2.2, "along a": 2.9}, "hole_density_of_states_mass_mₑ": 2.2, "effective_density_of_valence_states_at_300_K_per_cm3": 8.3e+19, "valence_top_at": "zone-boundary point k = (0, 0, 1)", "distance_to_the_next_valence_band_eV": 0.18}, "structure": {"cell": {"a": 6.138, "b": 6.215, "c": 8.686}, "sites": [["Zn", "4e", 0, 0.25, 0.6192], ["In", "4a", 0, 0, 0], ["Rh", "4c", 0.25, 0.25, 0.25], ["O", "8h", 0, 0.0243, 0.2501], ["O", "8i", 0.2402, 0.25, 0.0122]], "relaxed_in": "r²SCAN", "starting_structure": "a calculated one from the Alexandria database"}, "ground_state": {"method": "r²SCAN", "program": "dft", "energy_above_hull_meV_per_atom": 30, "magnetic_order": "none"}, "notes_on_the_results": {"notes": ["The gap of these bands, 1.11 eV, is well under HSE06's with spin–orbit coupling, 2.64, but HSE06 can overstate the gaps of such compounds, so either may be the nearer."]}, "run_times": {"this_property": ["r²SCAN single point with band energies, 2 runs (14 atoms, 4×4×4 k-mesh): 11 s (bands at 21 k-points) and 17 s (bands at 58 k-points) on 4 vCPUs (AMD EPYC).", "r²SCAN single point with band energies, 4 runs (14 atoms, 4×4×4 k-mesh): from 9 s (bands at 320 k-points) to 14 s (bands at 204 k-points) on 16 vCPUs (AMD EPYC), summing to 44 s.", "BoltzTraP2, band interpolation and Boltzmann transport (14 atoms, 6 bands, 372 irreducible k-points): 18 s on 4 vCPUs (AMD EPYC).", "Together these used 15 vCPU-minutes."]}}